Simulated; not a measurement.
{"series": "adsorption of a growth species, as the face changes (reaction: GaCl(g) → GaCl*; crystal: GaAs; cover: none)", "what_changes": "the face", "about": "These values are gathered from the members' own records, and the series may have further members that aren't given here. A pair of members is compared in the methods that have both. The methods disagree on it if two put it in opposite orders, each by more than any stated margin, and it's otherwise too close to tell if one is within that margin. Signs are counted likewise. A percentage is null where the mean size is within the margin. Agreement between methods doesn't show that they're right.", "quantities": [{"quantity": "the adsorption energy, in eV", "methods_and_checks": ["Plane-wave PAW DFT on slabs in the DFT code, with no zero-point terms. A learned potential proposed the structures, r²SCAN+rVV10 converged them, and any other method is a single point on those. This sort of step hasn't been checked against measurements. Where 17 of our saddles' energies from the gas were set against experiments, mostly for small molecules on silicon and metals, r²SCAN+rVV10 was off by 0.38 eV on average (70% of their mean size), and too low in 16. On the same structures the error was 0.30 eV (55%) in rev-vdW-DF2, 0.28 eV (51%) in RPBE. RPBE has no dispersion term, so can put a state that dispersion binds, as it does a large adsorbed molecule, far too high. The methods' agreement is therefore also counted without it."], "members": [{"member": "(001)-c(4×4)α", "note": "Its own record lists a doubt. It opens a bond of the surface's as it binds.", "r²SCAN+rVV10": -1.32, "HSE06-D3(BJ)": -1.55, "rev-vdW-DF2": -1.07, "RPBE": -0.59}, {"member": "(001)-c(4×4)β", "note": "Its own record lists a doubt. It opens a bond of the surface's as it binds.", "r²SCAN+rVV10": -1.33, "HSE06-D3(BJ)": -1.41, "rev-vdW-DF2": -0.85, "RPBE": -0.3}, {"member": "(001)-β2(2×4)", "note": "Its own record lists a doubt. It opens a bond of the surface's as it binds.", "r²SCAN+rVV10": -2.45, "HSE06-D3(BJ)": -2.57, "rev-vdW-DF2": -1.81, "RPBE": -1.09, "ωB97M-V": -2.35}, {"member": "(110)", "r²SCAN+rVV10": -1.44, "HSE06-D3(BJ)": -1.53, "rev-vdW-DF2": -1.15, "RPBE": -0.45, "ωB97M-V": -1.16}, {"member": "(111)A-2×2", "r²SCAN+rVV10": -0.76, "HSE06-D3(BJ)": -0.85, "rev-vdW-DF2": -0.37, "RPBE": 0.14}, {"member": "(111)B-2×2", "note": "Its own record lists a doubt. It opens a bond of the surface's as it binds.", "r²SCAN+rVV10": -1.16, "HSE06-D3(BJ)": -1.31, "rev-vdW-DF2": -0.76, "RPBE": -0.26, "ωB97M-V": -0.88}], "agreement": {"margin": 0.03, "all methods but RPBE": {"on_each_member's_sign": {"agree": 6, "disagree": 0}, "on_each_pair's_order": {"agree": 13, "disagree": 0, "too_close_to_tell": 2}}, "all methods": {"on_each_member's_sign": {"agree": 5, "disagree": 1}, "on_each_pair's_order": {"agree": 13, "disagree": 1, "too_close_to_tell": 1}}, "HSE06-D3(BJ) against r²SCAN+rVV10": {"on_each_member's_sign": {"agree": 6, "disagree": 0}, "on_each_pair's_order": {"agree": 13, "disagree": 0, "too_close_to_tell": 2}, "mean_difference": -0.127, "mean_absolute_difference_as_percent_of_the_mean_size": 9.0, "mean_absolute_difference_in_changes_between_members_as_percent_of_their_mean_size": 10.3}, "rev-vdW-DF2 against r²SCAN+rVV10": {"on_each_member's_sign": {"agree": 6, "disagree": 0}, "on_each_pair's_order": {"agree": 14, "disagree": 0, "too_close_to_tell": 1}, "mean_difference": 0.408, "mean_absolute_difference_as_percent_of_the_mean_size": 29.0, "mean_absolute_difference_in_changes_between_members_as_percent_of_their_mean_size": 27.2}, "ωB97M-V against r²SCAN+rVV10": {"on_each_member's_sign": {"agree": 3, "disagree": 0}, "on_each_pair's_order": {"agree": 3, "disagree": 0}, "mean_difference": 0.22, "mean_absolute_difference_as_percent_of_the_mean_size": 13.1, "mean_absolute_difference_in_changes_between_members_as_percent_of_their_mean_size": 14.0}, "RPBE against r²SCAN+rVV10": {"on_each_member's_sign": {"agree": 5, "disagree": 1}, "on_each_pair's_order": {"agree": 13, "disagree": 1, "too_close_to_tell": 1}, "mean_difference": 0.985, "mean_absolute_difference_as_percent_of_the_mean_size": 69.9, "mean_absolute_difference_in_changes_between_members_as_percent_of_their_mean_size": 39.0}}}]}